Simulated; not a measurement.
{"formula": "LiCa2PuTe4", "space_group": "P2/m", "property": "band gap", "method": {"name": "HSE06, without phonons or spin–orbit coupling", "program": "dft", "known_error": "We have no test on such magnets, and in our tests on four magnetic dioxides of actinides HSE06 missed the measured gap by 0.3 eV on average."}, "notes": ["Whether the gap is direct is judged in the zone of the magnetic cell, which is twice as large as the crystal's primitive cell and folds its bands.", "Spin–orbit coupling, which is left out, splits a partly filled f shell, and may change this gap markedly.", "The remaining notes are on the crystal's structure and ground state.", "A partly filled 5f shell has several states in r²SCAN, and a calculation can end in one that is up to 0.1 eV per atom above the lowest, with another gap and another ranking of the magnetic orders.", "r²SCAN+rVV10 can choose the wrong magnetic order, or give one to a crystal that really has none."], "caution": "The crystal's structure or ground state is in some doubt; see the notes after the results.", "structure": {"cell": {"a": 7.639, "b": 4.486, "c": 7.662, "beta": 109.13}, "sites": [["Li", "1a", 0, 0, 0], ["Ca", "1f", 0, 0.5, 0.5], ["Ca", "1g", 0.5, 0, 0.5], ["Pu", "1e", 0.5, 0.5, 0], ["Te", "2m", 0.2471, 0, 0.7563], ["Te", "2n", 0.247, 0.5, 0.2442]], "relaxed_in": "r²SCAN+rVV10", "starting_structure": "a calculated one from the Alexandria database"}, "values": {"band_gap_eV": 1.43, "gap_type": "direct", "least_direct_gap_eV": 1.43, "band_gap_with_spin_orbit_eV": null}, "ground_state": {"method": "r²SCAN+rVV10", "program": "dft", "energy_above_hull_meV_per_atom": 30, "band_gap_eV": 0.54, "band_gap_with_spin_orbit_eV": 0.59, "magnetic_order": "antiferromagnetic"}, "notes_on_the_results": {"notes": ["HSE06 with spin–orbit coupling isn't set up here for magnets. The change that the coupling makes in r²SCAN+rVV10 would leave a gap of 1.48 eV, but what it does to this partly filled shell there needn't hold in HSE06.", "The remaining notes are on the crystal's structure and ground state.", "The ground state's moments on plutonium are the spins alone, without the orbital moments that spin–orbit coupling brings. The real moments on plutonium, and their order, may be quite different, or they may vanish."]}, "run_times": {"this_property": ["HSE06 single point with band energies, 2 runs (16 atoms, 16 k-points, bands at 6 k-points, spin-polarised): 22 to 48 min each on 16 vCPUs (Intel Xeon).", "PBEsol+U single point, 2 runs (16 atoms, 6 k-points, spin-polarised): 23 to 45 s each on 4 vCPUs (Intel Xeon).", "PBEsol+U search for the lowest filling of the orbitals (16 atoms, 6 k-points, spin-polarised, light settings): 5.6 min on 4 vCPUs (Intel Xeon).", "Together these used 19 vCPU-hours."]}}